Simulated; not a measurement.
{"formula": "MgPt2Ag", "space_group": "P4/mmm", "property": "relaxed structure and formation energy", "method": {"name": "r²SCAN", "program": "our DFT code", "known_error": "On alloys and other crystals with few anions or none in our tests, it missed measured formation enthalpies by 0.05 eV per atom and volumes by 1.5% on average. Its competing phases and elements may have used any of our builds. Put on one zero, their energies agreed within 0.13 meV per atom in nine of ten, but about one magnetic run in fifty ended in another state."}, "notes": ["A learned potential took the relaxation's first steps, and DFT finished it. No distortion of lower symmetry was looked for, except any that an order of spins or orbitals brings, so the crystal may be unstable against one.", "The values with spin–orbit coupling rest on a further run, with no atom moved. All the others leave it out. In our tests on six compounds, our DFT code and VASP differed by 0.01 eV per atom on average in the coupling's effect on the formation energy.", "The hull is built from a list of measured and predicted phases of these elements, in the same method. Most of those were relaxed by a learned potential and then loosely by DFT, which in a few left the potential's cell as it was.", "In our tests the cohesive energies of 22 transition metals missed by 0.4 eV per atom on average, and a compound carries its elements' errors in proportion.", "The states at the Fermi level are averaged over about 0.1 eV.", "The formation energy is relative to hcp Mg, fcc Pt and fcc Ag.", "Our list of phases has no other structure of this formula, so none was compared."], "structure": {"cell": {"a": 4, "c": 3.944}, "sites": [["Mg", "1a", 0, 0, 0], ["Pt", "2e", 0, 0.5, 0.5], ["Ag", "1c", 0.5, 0.5, 0]], "relaxed_in": "r²SCAN", "before_relaxation": {"source": "a calculated one from the Alexandria database", "space_group": "P4/mmm", "cell": {"a": 4.019, "c": 4.008}, "sites": [["Mg", "1a", 0, 0, 0], ["Pt", "2e", 0, 0.5, 0.5], ["Ag", "1c", 0.5, 0.5, 0]]}}, "values": {"formation_energy_eV_per_atom": -0.487, "energy_above_hull_meV_per_atom": 54, "cohesive_energy_eV_per_atom": 4.47, "band_gap_eV": 0.0, "states_at_fermi_level_per_eV_per_atom": 0.38, "unenhanced_sommerfeld_coefficient_mJ_per_K2_per_mol_of_atoms": 0.9, "density_g_per_cm3": 13.75, "volume_Å3_per_atom": 15.77, "magnetic_order": "none", "formation_energy_with_spin_orbit_eV_per_atom": -0.456, "band_gap_with_spin_orbit_eV": 0.0, "states_at_fermi_level_with_spin_orbit_per_eV_per_atom": 0.46, "dimensions_of_bonding": 3, "is_polar": false, "nearest_neighbours_Å": {"Mg–Pt": 2.81, "Pt–Ag": 2.81}, "neighbours": {"Mg": "8 Pt at 2.81 Å and 4 Ag at 2.83 Å [cuboctahedron]", "Pt": "4 Mg at 2.81 Å, 4 Ag at 2.81 Å and 4 Pt at 2.83 Å [cuboctahedron]", "Ag": "8 Pt at 2.81 Å and 4 Mg at 2.83 Å [cuboctahedron]"}, "shortest_distances_of_other_pairs_Å": {"Mg–Mg": 3.94, "Ag–Ag": 3.94}, "lowest_mixture_of_other_formulas": [{"formula": "MgPt3", "space_group": "Pm-3m", "share_of_atoms": 0.5, "formation_energy_eV_per_atom": -0.625, "structure_is_from": "the Materials Project"}, {"formula": "MgPt", "space_group": "P4/mmm", "share_of_atoms": 0.25, "formation_energy_eV_per_atom": -0.912, "structure_is_by_analogy": true}, {"formula": "Ag", "share_of_atoms": 0.25}], "energy_above_that_mixture_meV_per_atom": 54}, "notes_on_the_results": {"notes": ["No lower state came from starting with parallel spins."]}, "run_times": {"relaxation_and_ground_state": ["The learned potential PET-MAD, first guess at the structure, which DFT may not use (4 atoms): 16 s on 4 vCPUs (AMD EPYC).", "Our DFT code, r²SCAN single point, 4 runs (4 atoms): from 6 s (128 k-points, spin-polarised) to 7 s (490 k-points, spin-polarised, light settings) on 4 vCPUs (AMD EPYC), summing to 26 s.", "Our DFT code, r²SCAN relaxation (4 atoms, 588 k-points, 6 steps): 10 s on 4 vCPUs (AMD EPYC).", "Our DFT code, r²SCAN relaxation (4 atoms, 3,380 k-points, 5 steps): 10 s on 16 vCPUs (AMD EPYC).", "Our DFT code, r²SCAN single point with band energies (4 atoms, 686 k-points, bands at 307 k-points): 9 s on 4 vCPUs (AMD EPYC).", "Our DFT code, r²SCAN single point with density of states (4 atoms, 2,000 k-points): 15 s on 4 vCPUs (AMD EPYC).", "Our DFT code, r²SCAN+SOC single point with density of states (4 atoms, 2,000 k-points): 18 s on 16 vCPUs (AMD EPYC).", "Together these used 13 vCPU-minutes."]}}